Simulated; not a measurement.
{"formula": "WMoSe4", "space_group": "P-6m2", "property": "vacancy", "of": {"defect": "Se vacancy", "site": ["Se", "2i", "2/3", "1/3", 0.3737], "charge": 0}, "method": {"name": "r²SCAN+rVV10 supercell, relaxed in a fixed cell", "program": "dft", "known_error": "In 25 pure metals the vacancy's energy was 0.3 eV from the measured one on average and up to 1.1 eV off, and five vacancies other than O's in compounds with a gap were 0.2 to 1.1 eV too low; no alloy or metallic compound was checked, and of magnetic compounds only two oxides, whose O vacancies were 0.3 and 0.9 eV too high."}, "notes": ["It is in a supercell of 72 atoms that repeats every 11.4 Å.", "In the compound the chemical potential of Se is at most its element's, and wherever it is lower, the vacancy costs less by as much.", "Only the neutral defect was calculated, though in a crystal with a gap a charged one may cost less.", "An element's sites are numbered in the order in which the structure lists them.", "The values leave out spin–orbit coupling."], "caution": "The crystal's structure or ground state is in some doubt; see the notes after the results.", "structure": {"cell": {"a": 3.305, "c": 13.125}, "sites": [["W", "1a", 0, 0, 0], ["Mo", "1d", "1/3", "2/3", 0.5], ["Se", "2h", "1/3", "2/3", 0.1267], ["Se", "2i", "2/3", "1/3", 0.3737]], "relaxed_in": "r²SCAN+rVV10", "starting_structure": "a calculated one from the Open Quantum Materials Database"}, "values": {"formation_energy_with_its_atom_put_in_its_element_eV": 3.04, "the_same_with_no_atom_moved_eV": 3.27, "element_as": "trigonal Se (space group P3_121)", "change_of_net_moment_muB": 0.0}, "ground_state": {"method": "r²SCAN+rVV10", "program": "dft", "energy_above_hull_meV_per_atom": 3, "magnetic_order": "none"}, "notes_on_the_results": {"notes": ["Of the sites that DFT relaxed, the cheapest is Se2.", "Relaxing moves the nearest atoms: 3 Mo by 0.04 Å inwards on average.", "The crystal's gap in r²SCAN+rVV10 is 1.03 eV, and the vacancy leaves 4.0 empty states in it, about 0.7 eV above the valence band. Its filled levels lie in the valence band or near it, so any electrons that it frees lie that low, which doesn't rule out a deep donor.", "A learned potential (PET-OMat) gave DFT its first guesses, and found no other low minimum by pushing the atoms around this vacancy. Also relaxed: Se1, 0.04 eV higher (its largest move is W's 0.13 Å).", "The remaining notes are on the crystal's structure and ground state.", "The crystal's relaxation began in space group Amm2 with 6 atoms in the primitive cell, and ended within 0.03 Å of the higher symmetry of space group P-6m2.", "At its size, the gap in r²SCAN+rVV10 is typically 20 to 40% too narrow, by our tests, and can be under half the real one."]}, "run_times": {"this_property": ["The learned potential PET-OMat, relaxations of a supercell with a vacancy (71 atoms, 2 defect positions): 34 s on 16 vCPUs (Intel Xeon).", "r²SCAN+rVV10 relaxation in a fixed cell, 3 runs (6 k-points): from 66 s (72 atoms, 5 steps) to 89 s (71 atoms, 6 steps) on 16 vCPUs (AMD EPYC), summing to 3.8 min.", "r²SCAN+rVV10 single point, 8 runs (71 atoms): from 33 s (6 k-points) to 98 s (6 k-points, spin-polarised) on 16 vCPUs (AMD EPYC), summing to 9.0 min.", "r²SCAN+rVV10 single point, 2 runs (6 atoms): 13 s (72 k-points) and 19 s (192 k-points) on 4 vCPUs (AMD EPYC).", "Together these used 3.6 vCPU-hours.", "Its runs, timed or not, include those on the perfect crystal, but not any shared ones behind its element's energy."]}}